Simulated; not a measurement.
{"formula": "Sr2Ni4GeAs3", "space_group": "P-4m2", "property": "optical response and colour of a metal", "method": {"name": "r²SCAN", "program": "dft", "known_error": "In our tests on 21 metals, its reflectance near 633 nm missed the measured one by 4 percentage points in the median, but by 19 to 28 in copper, TiN and AuAl₂, and in an earlier test by 38 in VN."}, "notes": ["The spectrum is that of independent particles, without local fields or spin–orbit coupling. The free electrons' damping isn't calculated, but taken as 0.1 eV. The transitions between bands are smeared by 0.1 eV, and their lifetimes, which would smooth peaks and dips, are left out.", "A reflectance is a flat surface's at normal incidence, and the colour is that of its mirror reflection in daylight. They and ε are means over polarisations. The film is free-standing and has that mean ε, and the sunlight is AM1.5G. The sphere is far smaller than the wavelength, and a value for a range is a mean over photon energy. The dip is the lowest clear local minimum from 390 to 750 nm, and its place is only rough.", "The lowest plasmon is taken as the first energy at which ε₁ rises through zero with an ε₂ under 2, or under 5 if that zero is sharp. The strongest peak of energy loss can lie far higher. Over 8 eV ε₁ often grazes zero, so the plasmon can be many eV wide, and another zero could have counted. Its energy hasn't been tested against measurement."], "values": {"unscreened_plasma_energy_of_free_electrons_eV": 4.26, "least_unscreened_plasma_energy_over_polarisations_eV": 3.19, "polarisation_of_plasmon_and_onset": "across c", "lowest_plasmon_eV": 15.29, "interband_onset_eV": null, "reflectance_percent": {"450 nm": 24, "550 nm": 47, "633 nm": 54, "650 nm": 55}, "permittivity_at_633_nm": {"ε1": -4.7, "ε2": 9.8}, "dip_in_reflectance": {"wavelength_nm": 440, "reflectance_percent": 24}, "interband_ε2": {"0.5 eV": 59, "0.75 eV": 34, "1 eV": 28, "1.25 eV": 17, "1.5 eV": 13, "2 eV": 9.2, "3 eV": 5.9, "5 eV": 8.0}, "plasmonic_quality_−ε1/ε2_at_633_nm": 0.48, "colour_CIELAB": {"L*": 74, "a*": -1, "b*": 25, "C*": 25}, "sunlight_absorbed_by_an_opaque_piece_percent": 43, "daylight_through_a_10_nm_film_percent": 47, "width_of_hyperbolic_range_eV": 0.0, "absorption_of_a_small_sphere_in_water_um2_per_um3": {"400 to 700 nm": 28, "700 to 1350 nm": 7.6}, "mean_interband_ε2_from_800_to_2500_nm": 27}, "structure": {"cell": {"a": 4.187, "c": 9.757}, "sites": [["Sr", "2g", 0, 0.5, 0.2478], ["Ni", "1a", 0, 0, 0], ["Ni", "1b", 0.5, 0.5, 0], ["Ni", "2g", 0, 0.5, 0.6209], ["Ge", "1c", 0.5, 0.5, 0.5], ["As", "1d", 0, 0, 0.5], ["As", "2g", 0, 0.5, 0.8741]], "relaxed_in": "r²SCAN", "starting_structure": "a calculated one from the Alexandria database"}, "ground_state": {"method": "r²SCAN", "program": "dft", "energy_above_hull_meV_per_atom": 42, "magnetic_order": "none"}, "notes_on_the_results": {"notes": ["The free electrons' plasma energy is 4.26 eV (4.7 across c and 3.2 along c). The plasmon is given for light polarised across c, where the crystal conducts best. That polarisation's ε₁ first rises through zero at 2.62 eV, but with an ε₂ of 5.8 that is too damped to count as a plasmon. The lowest zero that is sharp, or has little loss, is the plasmon at 15.29 eV.", "Up to 8 eV, the mean ε₂ of the transitions between bands has local peaks of 9.5 at 4.5 eV and 8.1 at 6.8 eV. For light polarised across c, the ε₂ of the transitions between bands is already over 1 at 0.3 eV, the lowest energy that is looked at, so no onset is given. A clear window, in which it stays under 1 just above the plasmon, is looked for only where the plasmon lies under 5 eV.", "At 633 nm, depending on the polarisation, it reflects 57% across c and 47% along c, a contrast of 10 points.", "Between 0.5 and 5 eV, a small sphere of it in water absorbs with its most prominent peak at 2.48 eV, where its cross-section for each volume is 39 μm² per μm³ and ε is −0.60 + 4.4i for the polarisation that absorbs most. By 5 eV that cross-section has risen further, to 55. The sphere's plasmon needs ε₁ near −3.5 and a small ε₂.", "From 5.00 eV to 5.36 eV, ε₁ is negative for one polarisation and positive for another, and that is the widest of several such stretches. But to count as hyperbolic it has to be larger in size than ε₂ in both, and no such range is 0.05 eV wide. Within that stretch it comes nearest at 5.10 eV, where ε is −0.37 + 7.7i across c and 0.36 + 7.6i along c."]}, "run_times": {"this_property": ["r²SCAN single point with independent-particle optics (10 atoms, 384 k-points, 192-point k-mesh for the optics, 159 bands, k·p interpolation between the k-points): 2.0 min on 4 vCPUs (AMD EPYC)."]}}